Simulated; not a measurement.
{"formula": "ThBi", "space_group": "Pm-3m", "property": "a calculation that gave no result", "of": {"calculation": "the spins' linear response", "settings": {"transition": "Curie", "functional": "r2SCAN"}}, "method": {"name": "the spins' linear response, for the crystal as relaxed in r²SCAN+rVV10", "program": "dft"}, "notes": ["The remaining notes are on the crystal's structure and ground state.", "A real form can lie above another if it is made at high pressure or temperature. DFT can also misrank two forms, as r²SCAN puts rutile above anatase, and hcp Co above bcc.", "r²SCAN+rVV10 can give a metal moments that are too large, or that the real one lacks, and can choose the wrong order."], "caution": "The crystal's structure or ground state is in some doubt; see the notes after the results.", "structure": {"cell": {"a": 3.933}, "sites": [["Th", "1a", 0, 0, 0], ["Bi", "1b", 0.5, 0.5, 0.5]], "relaxed_in": "r²SCAN+rVV10", "starting_structure": "a calculated one from the Materials Project"}, "ground_state": {"method": "r²SCAN+rVV10", "program": "dft", "energy_above_hull_meV_per_atom": 77, "magnetic_order": "ferromagnetic", "kind_of_order_is_decided_in_this_method": false}, "notes_on_the_results": {"notes": ["The calculation in r²SCAN gave no ordering temperature. In this calculation the moments die, so there is nothing to couple.", "The remaining notes are on the crystal's structure and ground state.", "Another structure of this formula, one built by analogy with a form of CeBi, in space group Fm-3m, lies 60 meV per atom below the crystal.", "The magnetic order is undecided, since the lowest states are too close to rank with confidence."]}, "run_times": {"this_calculation": ["r²SCAN single point (2 atoms, 256 k-points, spin-polarised, light settings): 7 s on 4 vCPUs (AMD EPYC)."]}}